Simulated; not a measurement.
{"formula": "NaInO2", "space_group": "R-3m", "property": "surface energy and band edges", "of": {"face": "(1 0 -1 1)", "termination": "half a plane of Na, with O at 0.66 Å beneath it as cut"}, "method": {"name": "r²SCAN on a slab, with HSE06 for the band edges that are marked so", "program": "dft", "known_error": "In our tests on ten faces, ionisation energies were on average 0.4 eV off in HSE06 and 0.8 in r²SCAN, and up to 1.1 and 1.7 too low (MgO), and seven faces' affinities 0.3 and 0.4 eV off on average, and up to 0.9 and 1.2; the surface energy is untested."}, "notes": ["The band edges are the crystal's own, and leave out the face's states in the gap.", "The cut leaves half of one plane on each side, and a face that ends in a whole plane can have very different values.", "The cut breaks 16.8 Na–O (2.43 Å) and 11.2 In–O (2.20 Å) bonds per nm², for the two new faces together.", "The slab is bare and stoichiometric. A learned potential (PET-OMat) chose its cut and starting positions, from which r²SCAN relaxed it, with its middle held. A reconstruction may have been missed.", "The remaining notes are on the crystal's structure and ground state.", "The gap in r²SCAN is typically 20 to 30% too narrow, by our tests."], "caution": "The crystal's structure or ground state is in some doubt; see the notes after the results.", "values": {"surface_energy_J_per_m2": 1.2, "ionisation_energy_eV": 5.24, "electron_affinity_eV": 2.55, "ionisation_energy_hse06_eV": 5.88, "electron_affinity_hse06_eV": 2.29, "gap_at_face_eV": 2.25, "filled_surface_states_above_valence_top_eV": 0.44, "tensile_surface_stress_averaged_over_directions_N_per_m": 0.8, "outer_atoms_move_out_from_slab_middle_A": {"Na": -0.09}}, "structure": {"cell": {"a": 3.241, "c": 16.317}, "sites": [["Na", "3a", 0, 0, 0], ["In", "3b", 0, 0, 0.5], ["O", "6c", 0, 0, 0.2381]], "relaxed_in": "r²SCAN", "starting_structure": "a calculated one from the Materials Project", "slab": {"atoms": 64, "thickness_A": 22.1, "surface_cell": {"a": 5.75, "b": 6.48, "gamma": 73.6}}}, "ground_state": {"method": "r²SCAN", "program": "dft", "energy_above_hull_meV_per_atom": 0, "magnetic_order": "none"}, "notes_on_the_results": {"notes": ["The remaining notes are on the crystal's structure and ground state.", "Learned potentials relaxed some other structures of this formula and put them higher, and DFT didn't calculate them, so one may still be lower."]}, "run_times": {"this_property": ["The learned potential PET-OMat, first guess at the structure, which DFT may not use (4 atoms): 8 s on 4 vCPUs (Intel Xeon).", "The learned potential PET-OMat, screening and relaxations of candidate slabs, 3 runs (at most 128 atoms): from 27 s (1 face) to 1.7 min (13 faces) on 16 vCPUs, summing to 2.9 min.", "r²SCAN relaxation in a fixed cell (28 atoms, 15 k-points, cell with vacuum, 4 steps): 21 s on 4 vCPUs (Intel Xeon 6975P-C).", "r²SCAN single point (28 atoms, 28 k-points, cell with vacuum): 5 s on 16 vCPUs (AMD EPYC).", "r²SCAN single point (4 atoms, 308 k-points): 5 s on 4 vCPUs (AMD EPYC 9R45).", "r²SCAN relaxation in a fixed cell, 5 runs (cell with vacuum): from 8 s (24 atoms, 15 k-points, 5 steps) to 22 s (64 atoms, 9 k-points, 4 steps) on 16 vCPUs (AMD EPYC), summing to 71 s.", "r²SCAN single point, 5 runs (cell with vacuum): from 11 s (32 atoms, 28 k-points) to 30 s (48 atoms, 16 k-points) on 16 vCPUs (AMD EPYC), summing to 91 s.", "r²SCAN single point, 5 runs: from 9 s (8 atoms, 140 k-points) to 23 s (24 atoms, 28 k-points, cell with vacuum) on 4 vCPUs (AMD EPYC), summing to 66 s.", "r²SCAN single point with band energies, 3 runs (cell with vacuum): from 20 s (32 atoms, 28 k-points, bands at 37 k-points) to 66 s (64 atoms, 16 k-points, bands at 29 k-points) on 16 vCPUs (AMD EPYC), summing to 1.9 min.", "r²SCAN single point with band energies (4 atoms, 196 k-points, bands at 1 k-point): 5 s on 4 vCPUs (AMD EPYC).", "HSE06 single point with band energies (4 atoms, 196 k-points, bands at 2 k-points): 8 s on 16 vCPUs (AMD EPYC).", "HSE06 single point, 3 runs (cell with vacuum): from 19 s (24 atoms, 12 k-points) to 50 s (48 atoms, 6 k-points) on 16 vCPUs (AMD EPYC), summing to 89 s.", "Together these used 2.6 vCPU-hours.", "These runs were for 3 cuts of its faces together."]}}